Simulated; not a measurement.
{"formula": "YBi3S6", "space_group": "P2_1/m", "property": "relaxed structure and formation energy", "method": {"name": "r²SCAN+rVV10", "program": "dft", "known_error": "On compounds with a large volume per atom in our tests, it missed measured formation enthalpies by 0.06 eV per atom and volumes by 1.7% on average. Its competing phases and elements may have used one too. Put on one zero, their energies agreed within 0.13 meV per atom in nine of ten, but about one magnetic run in fifty ended in another state."}, "notes": ["A learned potential took the relaxation's first steps, and DFT finished it. No distortion of lower symmetry was looked for, except any that an order of spins or orbitals brings, so the crystal may be unstable against one.", "The values with spin–orbit coupling rest on a further run, with no atom moved. All the others leave it out. In our tests on four compounds of Pb, formation energies lay 0.12 eV per atom below measured enthalpies on average without the coupling, and 0.03 below with it.", "The hull is built from a list of measured and predicted phases of these elements, in the same method. Most of those were relaxed by a learned potential and then loosely by DFT, which in a few left the potential's cell as it was.", "In our tests the cohesive energies of 22 transition metals missed by 0.4 eV per atom on average, and a compound carries its elements' errors in proportion.", "Without spin–orbit coupling, which lowers free atoms of Tl, Pb, Bi and Po, the cohesive energy is too high.", "A label such as Bi1 counts that element's sites, in the structure's order.", "The formation energy is relative to hcp Y (ferromagnetic in r²SCAN+rVV10, unlike the real metal; the moments lower that metal by about 40 meV per Y atom), rhombohedral Bi and orthorhombic S₈.", "Our list of phases has no other structure of this formula, so none was compared.", "Without spin–orbit coupling, the gap in r²SCAN+rVV10 of a compound of Pb, Bi or Po can be far wider than the real one, as it is in PbTe and Bi₂Te₃.", "With spin–orbit coupling a gap in r²SCAN+rVV10 is usually too narrow, so it needn't be nearer the real one than the gap without."], "values": {"formation_energy_eV_per_atom": -0.928, "energy_above_hull_meV_per_atom": 19, "cohesive_energy_eV_per_atom": 3.97, "band_gap_eV": 1.41, "gap_is_direct": false, "least_direct_gap_eV": 1.6, "density_g_per_cm3": 6.02, "volume_Å3_per_atom": 25.05, "magnetic_order": "none", "formation_energy_with_spin_orbit_eV_per_atom": -0.835, "band_gap_with_spin_orbit_eV": 0.88, "least_direct_gap_with_spin_orbit_eV": 1.09, "dimensions_of_bonding": 3, "is_polar": false, "nearest_neighbours_Å": {"Bi–S": 2.63, "Y–S": 2.81}, "neighbours": {"Y": "8 S at 2.81 to 2.95 Å", "Bi1 and Bi2": "6 S (3 at 2.63 to 2.67 and 3 at 2.97 to 3.07 Å)", "Bi3": "7 S at 2.64 to 3.31 Å", "S1": "4 Bi (1 at 2.67, 2 at 2.75 and 1 at 3.31 Å)", "S2": "3 Bi (2 at 2.63 and 1 at 3.03 Å) and 1 Y at 2.92 Å", "S3": "4 Bi (2 at 2.66, 1 at 2.97 and 1 at 3.03 Å)", "S4": "3 Bi (1 at 2.64 and 2 at 3.07 Å) and 2 Y at 2.95 Å", "S5": "3 Bi (1 at 2.64 and 2 at 3.03 Å) and 2 Y at 2.91 Å", "S6": "3 Y (2 at 2.81 and 1 at 2.89 Å) and 2 Bi at 2.97 Å"}, "shortest_distances_of_other_pairs_Å": {"Y–Y": 3.94, "Bi–Bi": 3.94, "Y–Bi": 4.0}, "lowest_mixture_of_other_formulas": [{"formula": "Bi2S3", "space_group": "Pnma", "share_of_atoms": 0.75, "formation_energy_eV_per_atom": -0.454, "structure_is_from": "the Materials Project"}, {"formula": "Y2S3", "space_group": "Pnma", "share_of_atoms": 0.25, "formation_energy_eV_per_atom": -2.427, "structure_is_from": "the Materials Project"}], "energy_above_that_mixture_meV_per_atom": 19}, "structure": {"cell": {"a": 11.54, "b": 3.937, "c": 11.412, "beta": 104.89}, "sites": [["Y", "2e", 0.1848, 0.25, 0.0367], ["Bi", "2e", 0.334, 0.25, 0.4236], ["Bi", "2e", 0.589, 0.25, 0.1548], ["Bi", "2e", 0.9865, 0.25, 0.6936], ["S", "2e", 0.1174, 0.25, 0.4669], ["S", "2e", 0.254, 0.25, 0.8075], ["S", "2e", 0.5951, 0.25, 0.4167], ["S", "2e", 0.6198, 0.25, 0.9331], ["S", "2e", 0.7897, 0.25, 0.7707], ["S", "2e", 0.9598, 0.25, 0.1046]], "relaxed_in": "r²SCAN+rVV10", "before_relaxation": {"source": "a calculated one from the Alexandria database", "space_group": "P2_1/m", "cell": {"a": 11.633, "b": 3.982, "c": 11.644, "beta": 105.83}, "sites": [["Y", "2e", 0.1855, 0.25, 0.0375], ["Bi", "2e", 0.3343, 0.25, 0.4266], ["Bi", "2e", 0.5916, 0.25, 0.153], ["Bi", "2e", 0.9825, 0.25, 0.6992], ["S", "2e", 0.115, 0.25, 0.4621], ["S", "2e", 0.2503, 0.25, 0.8118], ["S", "2e", 0.5924, 0.25, 0.4148], ["S", "2e", 0.6175, 0.25, 0.933], ["S", "2e", 0.784, 0.25, 0.7716], ["S", "2e", 0.9614, 0.25, 0.1014]]}}, "notes_on_the_results": {"notes": ["Through its 8 S, Y shares faces with 2 Y and 1 Bi, edges with 2 Y and 6 Bi, and corners with 6 Bi. Through its 6 S, Bi1 shares edges with 1 Y and 6 Bi, and corners with 2 Y and 4 Bi (Bi–S–Bi 105 to 141°). Through its 6 S, Bi2 shares edges with 3 Y and 4 Bi, and corners with 2 Y and 5 Bi (Bi–S–Bi 105 to 131°). Through its 7 S, Bi3 shares a face with 1 Y, edges with 2 Y and 6 Bi, and corners with 2 Y and 3 Bi.", "The Y₂S₃ in the mixture lies 10 meV per atom below a measured form, which is in space group P2_1/m (COD 4030479).", "No moments survive from a start with parallel spins.", "The band gap is indirect, from the zone-boundary point k = (0, 0, 0.5) to the zone-boundary point k = (0.5, 0, 0). The least direct gap lies at the zone-boundary point k = (0, 0, 0.5). Here k is in the reciprocal axes of the conventional cell."]}, "run_times": {"relaxation_and_ground_state": ["The learned potential PET-MAD, first guess at the structure, which DFT may not use (20 atoms): 15 s on 4 vCPUs (AMD EPYC).", "r²SCAN+rVV10 single point (20 atoms, 20 k-points, spin-polarised): 9 s on 16 vCPUs (AMD EPYC).", "r²SCAN+rVV10 single point (20 atoms, 16 k-points): 14 s on 4 vCPUs (AMD EPYC).", "r²SCAN+rVV10 relaxation, 2 runs (20 atoms): 15 s (80 k-points, 2 steps) and 25 s (20 k-points, 10 steps) on 16 vCPUs (AMD EPYC).", "r²SCAN+rVV10 single point with band energies, 3 runs (20 atoms, 20 k-points): from 7 s (bands at 11 k-points) to 14 s (bands at 41 k-points) on 16 vCPUs (AMD EPYC), summing to 34 s.", "r²SCAN+rVV10+SOC single point with band energies, 2 runs (20 atoms, 16 k-points): 22 s (with a search for the band edges over many further k-points) and 24 s (bands at 13 k-points) on 16 vCPUs (AMD EPYC).", "Together these used 36 vCPU-minutes."]}}